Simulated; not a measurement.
{"formula": "RbCeCu2F8", "space_group": "I422", "property": "magnetic ground state among collinear orders", "method": {"name": "r²SCAN+U (U = 1 eV on Ce)", "program": "dft", "known_error": "On oxides and halides of Ce and uranium we have tested it on only two measured magnets, which are too few to give its error."}, "notes": ["The moments are spins alone, and a site's is that within a sphere whose radius is about 0.4 of its atom's shortest bond."], "caution": "Some of these results are doubtful; see the notes after them.", "values": {"magnetic_order": "ferrimagnetic", "kind_of_order_is_decided_in_this_method": false, "net_moment_μB_per_formula_unit": 1.0, "magnetisation_T": 0.064, "site_moments_μB": {"Ce": -0.8, "Cu": 0.71, "F": 0.05}, "list_of_orders": [{"order": "the ground state's order (spins opposed in none of the Cu–Cu pairs at 4.17 Å, none at 5.25 Å and all of the Ce–Cu pairs at 3.95 Å)", "energy_meV_per_magnetic_atom": 0}, {"order": "spins opposed in all of the Cu–Cu pairs at 4.17 Å, none at 5.25 Å and half of the Ce–Cu pairs at 3.95 Å", "energy_meV_per_magnetic_atom": 4.3}, {"order": "spins opposed in half of the Cu–Cu pairs at 4.17 Å, half at 5.25 Å and 3/4 of the Ce–Cu pairs at 3.95 Å", "energy_meV_per_magnetic_atom": 4.4}]}, "structure": {"cell": {"a": 5.904, "c": 10.493}, "sites": [["Rb", "2a", 0, 0, 0], ["Ce", "2b", 0, 0, 0.5], ["Cu", "4d", 0, 0.5, 0.25], ["F", "16k", 0.133, 0.3084, 0.6256]], "relaxed_in": "r²SCAN+U (U = 1 eV on Ce)", "starting_structure": "a calculated one, made by putting other elements into a structure from the Materials Project or the Crystallography Open Database and relaxing it with the learned potential PET-OMat"}, "ground_state": {"method": "r²SCAN+U", "program": "dft", "energy_above_hull_meV_per_atom": 37}, "notes_on_the_results": {"notes": ["By their coarse meshes of k-points, the list's energies can be several meV off.", "The magnetic order is undecided, since the lowest states are too close to rank with confidence. One of them has opposed spins and no net moment, and the values are for another. Spins are opposed in all of the Ce–Cu pairs at 3.95 Å and in none of the Cu–Cu pairs at 4.17 Å.", "This is the lowest state found from ten collinear starts. The list's distances and energies, per Ce or Cu atom, are from rougher runs with fewer k-points, on the structure relaxed from parallel spins. Some spins of a parallel start turned over by themselves, so there is no relaxed parallel state to compare with. The gap depends on the order: in r²SCAN+U and on the same k-points, another state, with opposed spins and no net moment, has a gap of 0.24 eV. The list leaves out further states, from +7.0 up.", "An order of the f orbitals shifts atoms by up to 0.01 Å, which is averaged out in the structure that is given.", "The electrons with a U may settle in several states, and this is the lowest that a search found in this cell. The orbitals with a U have less symmetry than the starting structure, and the atoms were free to follow. The moment on Ce is the spin alone, without the orbital moment, which opposes the spin and is usually larger. A run that starts from free atoms' orbitals, with high parallel spins, ends instead in another metallic state. That lies 2 meV per atom above the lowest state that a search of the orbitals finds, with both on a starting guess that a learned potential had relaxed and DFT hadn't.", "The crystal has moments on Cu, which has no U, and in our tests on such compounds so narrow a gap in r²SCAN+U was typically a seventh of HSE06's."]}}